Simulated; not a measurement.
{"formula": "TiV4Mo5", "space_group": "P4/mmm", "property": "Bader charges", "method": {"name": "r²SCAN, with Bader's analysis of the density", "program": "our DFT code", "known_error": "In our tests on over 100 crystals, our DFT code's and VASP's mean charges of an element differed by 0.01 e in the median, and by about 0.3 e at most, in perchlorates, where our DFT code's match a calculation with all the electrons."}, "notes": ["Sites are numbered by element in the order of the structure's list, and are given only where an element's atoms differ by 0.05 e or more.", "A Bader charge is not an oxidation state: in a salt it's usually smaller, and in an alloy it also counts how the atoms share the space.", "Our own script averages the atoms' charges, and gives any maximum of the density on a bond between two like atoms of a non-metal or metalloid to those atoms.", "Electrons between the atoms, as in an electride, count as an atom's unless the density has a maximum there."], "structure": {"cell": {"a": 3.067, "c": 15.466}, "sites": [["Ti", "1a", 0, 0, 0], ["V", "2g", 0, 0, 0.2033], ["V", "2g", 0, 0, 0.4015], ["Mo", "1d", 0.5, 0.5, 0.5], ["Mo", "2h", 0.5, 0.5, 0.1069], ["Mo", "2h", 0.5, 0.5, 0.303]], "relaxed_in": "r²SCAN", "starting_structure": "a calculated one from the Alexandria database"}, "values": {"mean_charges_e": {"Ti": 1.08, "V": 0.63, "Mo": -0.72}, "charges_of_unlike_sites_e": {"Mo1": -0.63, "Mo2": -0.86, "Mo3": -0.63}, "mean_basin_volumes_Å3": {"Ti": 10.3, "V": 10.8, "Mo": 18.4}}, "ground_state": {"method": "r²SCAN", "program": "our DFT code", "energy_above_hull_meV_per_atom": 28, "magnetic_order": "none"}, "run_times": {"this_property": ["Our DFT code, r²SCAN single point with Bader charges (10 atoms, 576 k-points): 32 s on 4 vCPUs (AMD EPYC)."]}}